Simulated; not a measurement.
{"formula": "TmPt3", "space_group": "Pm-3m", "property": "relaxed structure and ground state", "method": {"name": "vdW-DF-cx", "program": "VASP 6.6.1", "in_general": "The crystal is relaxed with density functional theory in VASP, a plane-wave PAW code, using vdW-DF-cx, a nonlocal van der Waals functional, with spin. DFT starts from a learned potential's guess (PET-MAD or PET-OMat) where that lies near the starting structure, and from the starting structure too where the guess goes far. A few collinear magnetic orders are tried wherever a moment survives, and the relaxation keeps the starting symmetry unless such an order lowers it. All this is at 0 K, for perfectly ordered crystals, without zero-point energy, spin–orbit coupling or a Hubbard U. VASP gives the energies, forces and stresses, and our own optimiser moves the atoms and the cell, with the stress corrected for the finite cutoff.", "caveats": ["Holding 4f in the core can leave false steps in formation energy against La and Lu, which keep it in the valence. We haven't measured them in vdW-DF-cx. A frozen 4f shell overstates the lanthanides' contraction. In our r²SCAN tests against measured cells, insulators' volumes were typically 2% too large with Pr or Nd and 1 to 2% too small with Dy to Tm, against 0.5% too large with Y, La or Lu.", "Our PAW files hold the 4f electrons of Tm in the core, as those of a trivalent ion, so its 4f moments and levels are left out unless a method treats that shell by name."]}, "notes": ["Tm is calculated as trivalent, with its 4f electrons held in the core, so their moment and levels are left out.", "Holding 4f in the core can leave false steps in formation energy against La and Lu, which keep it in the valence. We haven't measured them in vdW-DF-cx. A frozen 4f shell overstates the lanthanides' contraction. In our r²SCAN tests against measured cells, insulators' volumes were typically 2% too large with Pr or Nd and 1 to 2% too small with Dy to Tm, against 0.5% too large with Y, La or Lu."], "values": {"volume_Å3_per_atom": 16.48, "density_g_per_cm3": 18.99, "formation_energy_eV_per_atom": -1.1, "band_gap_eV": 0.0, "magnetic_order_without_4f_moments": "none"}, "structure": {"cell": {"a": 4.04}, "sites": [["Tm", "1a", 0, 0, 0], ["Pt", "3c", 0, 0.5, 0.5]], "relaxed_in": "vdW-DF-cx", "starting_structure": "a measured one from the Crystallography Open Database", "before_relaxation": {"space_group": "Pm-3m", "cell": {"a": 4.04}, "sites": [["Tm", "1a", 0, 0, 0], ["Pt", "3c", 0, 0.5, 0.5]]}}, "measured": ["Measured at an unlisted temperature: a = 4.040 Å (Erdmann and Keller, Journal of Solid State Chemistry 7, 40, 1973; COD 1523571). The relaxed volume is the same."], "notes_on_the_results": {"notes": ["Relaxed TmPt₃: space group Pm-3m, 4 atoms in the primitive cell, 16.48 Å³ per atom, 18.99 g/cm³", "Neighbours: Tm has 12 Pt at 2.86 Å [cuboctahedron]. Pt has 4 Tm at 2.86 Å and 8 Pt at 2.86 Å [cuboctahedron].", "Formation energy: −1.100 eV per atom, from hcp Tm (space group P6_3/mmc) and fcc Pt (space group Fm-3m).", "Magnetism: no moments. No lower state came from starting with parallel spins. Tm's 4f moment is left out, since its 4f electrons are held in the core.", "Band gap (vdW-DF-cx): none, so it is a metal. The density of states at the Fermi level, averaged over about 0.1 eV, is 0.75 per eV per atom."]}, "run_times": {"this_calculation": ["VASP, vdW-DF-cx single point, 3 runs (4 atoms, light settings): from 14 s (500 k-points) to 23 s (500 k-points, spin-polarised) on 16 vCPUs (AMD EPYC), summing to 52 s.", "The learned potential PET-OMat, finite-difference Hessian to precondition DFT's relaxation, 2 runs (4 atoms): 8 to 9 s each on 4 vCPUs (AMD EPYC).", "VASP, vdW-DF-cx relaxation, 2 runs (4 atoms, 3 steps): 37 s (250 k-points) and 83 s (13×13×13 k-mesh) on 16 vCPUs.", "VASP, vdW-DF-cx single point with band energies (4 atoms, 686 k-points, bands at 78 k-points): 27 s on 16 vCPUs (AMD EPYC).", "Together these used 54 vCPU-minutes."]}}